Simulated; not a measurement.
{"formula": "SrMgSnSe4", "space_group": "Fdd2", "property": "spin–orbit splittings at the band edges", "method": {"name": "r²SCAN with spin–orbit coupling", "program": "dft", "known_error": "In our tests on 11 semiconductors with no atom heavier than tellurium, r²SCAN's split-off energies were typically 5% under the measured ones (in Carrier and Wei, arXiv:cond-mat/0403409), while its gaps are usually too narrow, and its spin splittings have had only one test against measurement (Sakano et al., arXiv:1205.3005)."}, "notes": ["The bands, and so the gap, were made self-consistent with spin–orbit coupling, with no atom moved.", "The remaining notes are on the crystal's structure and ground state.", "The gap in r²SCAN+rVV10 is typically 20 to 30% too narrow, by our tests."], "caution": "Some of these results are doubtful; see the notes after them.", "structure": {"cell": {"a": 21.787, "b": 21.918, "c": 13.425}, "sites": [["Sr", "8a", 0, 0, 0], ["Sr", "8a", 0, 0, 0.496], ["Sr", "16b", 0.0018, 0.2473, 0.9976], ["Mg", "16b", 0.0732, 0.3745, 0.283], ["Mg", "16b", 0.1126, 0.3764, 0.7501], ["Sn", "16b", 0.0693, 0.1252, 0.2067], ["Sn", "16b", 0.1151, 0.1246, 0.7473], ["Se", "16b", 0.0319, 0.1232, 0.8767], ["Se", "16b", 0.0328, 0.3758, 0.6137], ["Se", "16b", 0.037, 0.3743, 0.1026], ["Se", "16b", 0.0389, 0.1268, 0.3875], ["Se", "16b", 0.1231, 0.2147, 0.6286], ["Se", "16b", 0.1236, 0.0365, 0.6249], ["Se", "16b", 0.124, 0.0348, 0.1288], ["Se", "16b", 0.1241, 0.2146, 0.1257]], "relaxed_in": "r²SCAN+rVV10", "starting_structure": "a measured one from the Crystallography Open Database"}, "values": {"r²SCAN_gap_without_the_coupling_eV": 2.43, "r²SCAN_gap_with_the_coupling_eV": 2.34, "valence_top_at": "Γ", "conduction_bottom_at": "Γ", "valence_spin_splitting_meV": 0, "valence_spin_splitting_coefficient_α_eV_Å": 0.07, "conduction_spin_splitting_meV": 0, "conduction_spin_splitting_coefficient_α_eV_Å": "under 0.05"}, "measured": ["Measured on MgSrSnSe4 (orthorhombic): band gap 1.8 eV."], "ground_state": {"method": "r²SCAN+rVV10", "program": "dft", "energy_above_hull_meV_per_atom": 4, "magnetic_order": "none"}, "notes_on_the_results": {"notes": ["Without the coupling, the valence edge at Γ has three levels within 111 meV. With it, the second pair of levels there lies 73 meV lower than the first, and the third 245 meV lower. The closest fit to one threefold level has a split-off energy of 192 meV. That doesn't count as a value, since without the coupling another level lies only 76 meV beyond them, and may be among those pairs.", "Without the coupling, the conduction edge isn't a threefold level that lies clear of the other bands, so it gets no split-off energy.", "Spins at the valence edge: the band's two branches lie within 1 meV of each other. Near Γ they part by 2αk, with a linear coefficient α of 0.07 eV Å along [0 1 0] and next to nothing across it. The spins keep mostly to one axis, along [1 0 0]. Their component along it makes up 98% of their squared length, with each direction of k weighted by its splitting squared. Rashba's pattern makes up 38% of the spins' squared length, with the same weights.", "Spins at the conduction edge: the band's two branches lie within 1 meV of each other. Near Γ they have no splitting that is linear in k, or one with a coefficient under 0.05 eV Å. The fit gives about 0.020, which is too small to be resolved here."]}, "run_times": {"this_property": ["r²SCAN single point, 2 runs (56 atoms): 22 s (2×2×2 k-mesh) and 68 s (3×3×3 k-mesh) on 16 vCPUs (Intel Xeon).", "r²SCAN single point with band energies, 2 runs (56 atoms, 2×2×2 k-mesh): 78 s (bands at 12 k-points) and 82 s (bands at 14 k-points) on 16 vCPUs (Intel Xeon).", "r²SCAN+SOC single point with band energies (56 atoms, 2×2×2 k-mesh, with a search for the band edges over many further k-points): 16 min on 16 vCPUs (AMD EPYC).", "Together these used 5.5 vCPU-hours."]}}